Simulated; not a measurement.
{"formula": "LiTaO3", "space_group": "P4/mbm", "property": "relaxed structure and formation energy", "method": {"name": "r²SCAN", "program": "dft", "known_error": "On oxides and halides in our tests, it missed measured formation enthalpies by 0.07 eV per atom and volumes by 1% on average. Its competing phases and elements may have used any of our builds. Put on one zero, their energies agreed within 0.13 meV per atom in nine of ten, but about one magnetic run in fifty ended in another state."}, "notes": ["A learned potential took the relaxation's first steps, and DFT finished it. No distortion of lower symmetry was looked for, except any that an order of spins or orbitals brings, so the crystal may be unstable against one.", "The values with spin–orbit coupling rest on a further run, with no atom moved. All the others leave it out.", "The hull is built from a list of measured and predicted phases of these elements, in the same method. Most of those were relaxed by a learned potential and then loosely by DFT, which in a few left the potential's cell as it was.", "In our tests the cohesive energies of 22 transition metals missed by 0.4 eV per atom on average, and a compound carries its elements' errors in proportion.", "A label such as O1 counts that element's sites, in the structure's order.", "The formation energy is relative to bcc Li, bcc Ta and O₂ molecules.", "The relaxed crystal is itself among the listed phases, one from the Materials Project.", "The gap in r²SCAN is typically 20 to 30% too narrow, by our tests.", "With spin–orbit coupling a gap in r²SCAN is usually too narrow, so it needn't be nearer the real one than the gap without."], "values": {"formation_energy_eV_per_atom": -2.842, "energy_above_hull_meV_per_atom": 104, "cohesive_energy_eV_per_atom": 6.45, "band_gap_eV": 2.92, "gap_is_direct": false, "least_direct_gap_eV": 3.27, "density_g_per_cm3": 6.91, "volume_Å3_per_atom": 11.33, "magnetic_order": "none", "formation_energy_with_spin_orbit_eV_per_atom": -2.839, "band_gap_with_spin_orbit_eV": 2.77, "least_direct_gap_with_spin_orbit_eV": 3.09, "dimensions_of_bonding": 3, "is_polar": false, "nearest_neighbours_Å": {"Ta–O": 1.96, "Li–O": 2.38}, "neighbours": {"Li": "8 O (4 at 2.38 and 4 at 2.69 Å) [distorted LiO₈ cube; 4 more O at 3.13 Å]", "Ta": "6 O (2 at 1.96 and 4 at 1.98 Å) [TaO₆ octahedron]", "O1": "2 Ta at 1.96 Å (180° apart) and 4 Li at 2.69 Å", "O2": "2 Ta at 1.98 Å (148° apart) and 2 Li at 2.38 Å"}, "shortest_distances_of_other_pairs_Å": {"Li–Ta": 3.33, "Li–Li": 3.8, "Ta–Ta": 3.8}, "lowest_mixture_of_other_formulas": [{"formula": "LiTa3O8", "space_group": "C2/c", "share_of_atoms": 0.6, "formation_energy_eV_per_atom": -3.04, "structure_is_from": "the Materials Project"}, {"formula": "Li3TaO4", "space_group": "C2/c", "share_of_atoms": 0.4, "formation_energy_eV_per_atom": -2.71, "structure_is_from": "the Materials Project"}], "energy_above_that_mixture_meV_per_atom": 66}, "measured": ["Measured on LiTaO3 (R3c): band gap 4.7 eV.", "Measured on LiTaO3 (3m, R3c): density 7.45 g/cm³ (single crystal).", "Measured on LiTaO3 (R3c): density 7450 kg/m³ (single crystal, trigonal 3m).", "Measured on LiTaO3 (rhombohedral, R3c): formation enthalpy -1416 kJ/mol (powder, 298 K, oxide melt solution calorimetry with thermochemical cycle).", "Measured on LiTaO3 (hexagonal, R3c): formation enthalpy -1419.2 kJ/mol, or -2.9418 eV/atom (298 K).", "Measured on LiTaO3 (R3c): optical gap 4.64 eV (single crystal, optical absorption).", "Measured on LiTaO3 (R3c): smallest direct gap 4.9 eV (298 K).", "Measured on LiTaO3 (R3c): volume 10.57 Å³/atom (293 K, diffraction).", "Measured on LiTaO3 (R3c): volume 10.56 Å³/atom (diffraction)."], "structure": {"cell": {"a": 5.379, "c": 3.916}, "sites": [["Li", "2c", 0, 0.5, 0.5], ["Ta", "2a", 0, 0, 0], ["O", "2b", 0, 0, 0.5], ["O", "4g", 0.1785, 0.6785, 0]], "relaxed_in": "r²SCAN", "before_relaxation": {"source": "a calculated one from the Alexandria database", "space_group": "P4/mbm", "cell": {"a": 5.43, "c": 3.947}, "sites": [["Li", "2c", 0, 0.5, 0.5], ["Ta", "2a", 0, 0, 0], ["O", "2b", 0, 0, 0.5], ["O", "4g", 0.1791, 0.6791, 0]]}}, "notes_on_the_results": {"notes": ["Through its 8 O, Li shares edges with 6 Li and 8 Ta, and corners with 4 Li. Through its 6 O, Ta shares edges with 8 Li, and corners with 6 Ta (Ta–O–Ta 148 to 180°).", "The crystal lies 104 meV per atom above another structure of this formula, a measured one (COD 2101846) in space group R3c. That structure has a formation energy of −2.946 eV per atom and 10.5 Å³ per atom, and is listed with 10 atoms in its primitive cell. On its own mesh of k-points, that structure's gap is 4.4 eV in r²SCAN.", "No moments survive from a start with parallel spins.", "The band gap is indirect, from Z to Γ. The least direct gap lies at Γ."]}, "run_times": {"relaxation_and_ground_state": ["The learned potential PET-MAD, first guess at the structure, which DFT may not use (10 atoms): 8 s on 4 vCPUs (AMD EPYC).", "r²SCAN single point, 3 runs (10 atoms): from 5 s (72 k-points, spin-polarised) to 7 s (320 k-points) on 4 vCPUs (AMD EPYC), summing to 17 s.", "r²SCAN relaxation (10 atoms, 72 k-points, 5 steps): 9 s on 4 vCPUs (AMD EPYC).", "r²SCAN single point with band energies, 3 runs (10 atoms, 72 k-points): from 5 s (bands at 10 k-points) to 7 s (bands at 13 k-points) on 4 vCPUs (AMD EPYC), summing to 19 s.", "r²SCAN+SOC single point with band energies (10 atoms, 48 k-points, bands at 12 k-points): 10 s on 4 vCPUs (AMD EPYC).", "r²SCAN+SOC single point with band energies (10 atoms, 48 k-points, with a search for the band edges over many further k-points): 6 s on 16 vCPUs (AMD EPYC).", "Together these used 5.8 vCPU-minutes."]}}